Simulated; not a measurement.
{"formula": "Co3O4", "space_group": "Fd-3m", "property": "the electronic and static permittivities, Born charges and optical vibrations at Γ", "method": {"name": "the dielectric response, starting from the crystal as relaxed in HSEsol", "program": "our DFT code", "run_in": "HSEsol", "as_run": ["Our DFT code calculated the response to a field and the vibrations at Γ by perturbation theory in HSEsol, for the relaxed crystal, in its magnetic order and averaged over that order's domains. The force constants come from a coarser k-mesh than usual, on which soft polar vibrations come out too soft."], "by_quantity": ["birefringence: HSEsol, of the electrons alone, at long wavelengths; in size", "refractive index: HSEsol, of the electrons alone, at long wavelengths"], "in_general": "Perturbation theory gives the electronic permittivity and, except in most magnets, the Born charges. Where it can't take the ground state's functional, another stands in. Harmonic vibrations give the ions' part. Against measurements, r²SCAN's electronic permittivity was typically 5% off (HSE06's 2%), at worst 31% high or 66% low, and the top frequency 3%. Across 120 crystals, r²SCAN's static permittivity was typically 4% off below 20, and 21% above. Our DFT code gives the electrons' response and force constants. A repeat uses VASP. Our own scripts take slopes where runs give only forces or Berry phases, impose symmetry and sum rules, find the modes, and apply Gonze and Lee's formulas."}, "notes": ["Our DFT code calculated the response to a field and the vibrations at Γ by perturbation theory in HSEsol, for the relaxed crystal, in its magnetic order and averaged over that order's domains. The force constants come from a coarser k-mesh than usual, on which soft polar vibrations come out too soft."], "values": {"electronic_permittivity": 6.02, "static_permittivity": 9.1, "refractive_index": 2.454, "birefringence": 0, "lowest_optical_vibration_at_Γ_in_cm⁻¹": 209, "highest_vibration_at_Γ_without_the_longitudinal_shift_in_cm⁻¹": 757, "highest_vibration_at_Γ_with_the_longitudinal_shift_in_cm⁻¹": 761}, "structure": {"origin_choice": 2, "cell": {"a": 7.978}, "sites": [["Co", "8a", 0.125, 0.125, 0.125], ["Co", "16d", 0.5, 0.5, 0.5], ["O", "32e", 0.2644, 0.2644, 0.2644]], "relaxed_in": "HSEsol", "starting_structure": "a measured one from the Crystallography Open Database"}, "notes_on_the_results": {"notes": ["Electronic permittivity ε∞, with the ions held: 6.02. Well below the gap and above the vibrations, the mean gives a refractive index of 2.454.", "Born charges in e, as means over directions: Co1 +2.34, Co2 +2.55 (principal values +1.94, +1.94 and +3.79), O −1.86.", "Static permittivity, with the ions free and the cell held: 9.08. Of the 3.06 that the ions add to the mean, 1.71 comes from the vibration at 598 cm⁻¹ (kinetic energy 70% O and 30% Co), 0.65 from that at 233 cm⁻¹ (88% Co and 12% O) and 0.51 from that at 705 cm⁻¹ (84% O and 16% Co). The polar vibrations' mean frequency, weighted by what each adds and taken over inverse squares, is 403 cm⁻¹.", "Optical vibrations at Γ, without the longitudinal shift, in cm⁻¹: 209 (×3), 233* (×3), 257 (×3), 392 (×2), 419* (×3), 503 (×3), 507, 539 (×2), 553 (×2), 561 (×3), 574 (×3), 598* (×3), 671 (×3), 705* (×3), 727, 757. Those marked * are infrared-active. The lowest one's kinetic energy is 93% Co, and the highest one's 100% O. With the field that a long polar wave brings, the highest frequency in any direction is 761 cm⁻¹, and that vibration's kinetic energy is 76% O and 24% Co."]}, "run_times": {"this_calculation": ["Our DFT code, HSEsol DFPT Γ-point phonons with their ground state (28 atoms, 25 k-points, spin-polarised): 91 min on 32 vCPUs (AMD EPYC).", "Our DFT code, HSEsol single point (28 atoms, 32 k-points, spin-polarised): 5.3 min on 16 vCPUs (AMD EPYC).", "Our DFT code, HSEsol DFPT permittivity and Born charges with their ground state (28 atoms, 32 k-points, spin-polarised): 7.5 min on 32 vCPUs (AMD EPYC).", "Together these used 54 vCPU-hours."]}}